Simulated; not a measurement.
{"formula": "MgP2O6", "space_group": "C2/c", "property": "Seebeck coefficient against doping and temperature", "of": {"carriers": "electrons"}, "method": {"name": "Boltzmann equation at a constant relaxation time, on HSE06's bands with spin–orbit coupling, as our own script fitted them to its levels and r²SCAN's", "program": "The DFT code and BoltzTraP2 26.3.1", "known_error": "In our only tests with gaps over 1 eV in r²SCAN, on three oxides and TiCoSb, whose gaps reach 2.2 eV, it fell short of all 14 measured coefficients, typically by a third."}, "notes": ["BoltzTraP2 interpolated the bands from 153 k-points that symmetry leaves distinct, and misses further points near the edges by about 1 meV.", "Each mass is that of one parabolic band with as many electrons and the same conductivity or Seebeck coefficient.", "The values without an axis are for grains of all orientations side by side. In so low a symmetry the axes are the conductivity's principal ones, which are found anew at each doping and temperature.", "While one sign of carrier conducts, the coefficient depends on how the relaxation time changes with energy, and not on its length. The second set of values has scattering in proportion to the density of states, which in doped crystals missed measurements by more, nearly always falling short, and sometimes had the wrong sign.", "The highest power factor is sought among the dopings of 10¹⁷ to 10²¹ per cm³ that give the coefficient the carriers' own sign, and leave the Fermi level within 0.5 eV of the gap.", "Doping only moves the Fermi level in the static crystal's bands, which is crude at 10²¹ per cm³. Phonon drag and polarons are left out, and whether the crystal can be so doped or so heated isn't calculated.", "The remaining notes are on the crystal's structure and ground state.", "The gap in r²SCAN is typically 20 to 30% too narrow, by our tests."], "caution": "Some of these results are doubtful; see the notes after them.", "values": {"net_doping_per_cm3": [1e+18, 1e+19, 1e+20, 1e+21], "seebeck_coefficient_microvolt_per_K": {"300 K": [-406, -215, -69, null], "600 K": [-495, -300, -125, null], "900 K": [-549, -352, -168, null]}, "seebeck_coefficient_with_scattering_by_density_of_states_microvolt_per_K": {"300 K": [-357, -172, -45, null], "600 K": [-447, -254, -89, null], "900 K": [-500, -304, -126, null]}, "seebeck_coefficient_by_axis_microvolt_per_K": {"best conducting": {"300 K": [-406, -215, -68, null], "600 K": [-495, -300, -125, null], "900 K": [-549, -352, -168, null]}, "second": {"300 K": [-406, -215, -69, null], "600 K": [-496, -300, -125, null], "900 K": [-549, -352, -168, null]}, "third": {"300 K": [-405, -214, -69, null], "600 K": [-495, -300, -125, null], "900 K": [-549, -352, -168, null]}}, "conductivity_over_relaxation_time_1e18_per_ohm_m_s": {"300 K": [0.055, 0.55, 5.3, null], "600 K": [0.054, 0.54, 5.2, null], "900 K": [0.053, 0.53, 5.2, null]}, "conductivity_over_relaxation_time_by_axis_1e18_per_ohm_m_s": {"best conducting": {"300 K": [0.059, 0.59, 5.7, null], "600 K": [0.058, 0.57, 5.6, null], "900 K": [0.056, 0.56, 5.5, null]}, "second": {"300 K": [0.056, 0.56, 5.4, null], "600 K": [0.055, 0.55, 5.4, null], "900 K": [0.054, 0.54, 5.3, null]}, "third": {"300 K": [0.051, 0.5, 4.9, null], "600 K": [0.049, 0.49, 4.8, null], "900 K": [0.048, 0.48, 4.7, null]}}, "fermi_level_above_the_conduction_band_bottom_eV": {"300 K": [-0.06, 0.01, 0.15, null], "600 K": [-0.17, -0.04, 0.13, null], "900 K": [-0.3, -0.12, 0.11, null]}, "conductivity_mass_in_electron_masses": {"300 K": [0.51, 0.51, 0.53, null], "600 K": [0.52, 0.52, 0.54, null], "900 K": [0.53, 0.53, 0.55, null]}, "seebeck_mass_in_electron_masses": {"300 K": [0.5, 0.51, 0.51, null], "600 K": [0.51, 0.51, 0.51, null], "900 K": [0.51, 0.51, 0.52, null]}, "highest_power_factor_over_relaxation_time_1e10_W_per_m_K2_s": {"300 K": 3.0, "600 K": 8.2, "900 K": 15}, "doping_at_that_power_factor_per_cm3": {"300 K": 3e+19, "600 K": 9e+19, "900 K": 2e+20}, "seebeck_coefficient_at_that_power_factor_microvolt_per_K": {"300 K": -131, "600 K": -132, "900 K": -131}, "gap_of_these_bands_eV": 7.74}, "structure": {"cell": {"a": 11.749, "b": 8.261, "c": 9.982, "beta": 119.04}, "sites": [["Mg", "4c", 0.25, 0.25, 0], ["Mg", "4e", 0, 0.5526, 0.25], ["P", "8f", 0.0088, 0.2383, 0.4768], ["P", "8f", 0.1972, 0.0096, 0.6967], ["O", "8f", 0.0289, 0.3809, 0.4033], ["O", "8f", 0.0493, 0.2588, 0.9185], ["O", "8f", 0.0759, 0.1072, 0.1517], ["O", "8f", 0.1444, 0.146, 0.5665], ["O", "8f", 0.2016, 0.4191, 0.8246], ["O", "8f", 0.2333, 0.0795, 0.8474]], "relaxed_in": "r²SCAN", "starting_structure": "a calculated one from the Materials Project"}, "ground_state": {"method": "r²SCAN", "program": "dft", "energy_above_hull_meV_per_atom": 0, "magnetic_order": "none"}, "notes_on_the_results": {"notes": ["The bands are r²SCAN's, corrected by a fit to HSE06's own levels at 36 k-points. Near the edges the fit misses a point that is left out of it by about 1 meV, on average.", "The bands have a gap of 7.74 eV, against a gap of 6.55 eV in r²SCAN with spin–orbit coupling.", "Within 0.3 eV of their bottom, the conduction bands have minima at Γ (one valley).", "A null Seebeck coefficient at one doping is where the Fermi level would lie over 0.5 eV beyond the gap, which wasn't calculated."]}, "run_times": {"this_property": ["r²SCAN+SOC single point with band energies, 6 runs (36 atoms, 30 k-points): from 30 s (bands at 6 k-points) to 77 s (bands at 59 k-points) on 16 vCPUs (AMD EPYC), summing to 5.1 min.", "Gaussian-process model of a hybrid's correction to the bands, 3 runs: 1 to 2 s each on 4 vCPUs, summing to 5 s.", "HSE06+SOC single point with band energies, 5 runs (36 atoms, 12 k-points, bands at 6 k-points, light settings): 90 s to 1.9 min each on 32 vCPUs (AMD EPYC), summing to 8.0 min.", "BoltzTraP2, band interpolation and Boltzmann transport (36 atoms, 19 bands, 153 irreducible k-points): 6 s on 4 vCPUs (AMD EPYC).", "BoltzTraP2, band interpolation and search for valleys (36 atoms, 19 bands, 153 irreducible k-points): 3 s on 4 vCPUs (AMD EPYC).", "Together these used 5.6 vCPU-hours."]}}